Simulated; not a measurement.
{"formula": "TiPN3", "space_group": "P-1", "property": "Bader charges", "method": {"name": "r²SCAN, with Bader's analysis of the density", "program": "our DFT code", "known_error": "In our tests on over 100 crystals, our DFT code's and VASP's mean charges of an element differed by 0.01 e in the median, and by about 0.3 e at most, in perchlorates, where our DFT code's match a calculation with all the electrons."}, "notes": ["Sites are numbered by element in the order of the structure's list, and are given only where an element's atoms differ by 0.05 e or more.", "A Bader charge is not an oxidation state: in a salt it's usually smaller, and in an alloy it also counts how the atoms share the space.", "Our own script averages the atoms' charges, and gives any maximum of the density on a bond between two like atoms of a non-metal or metalloid to those atoms."], "caution": "The crystal's structure or ground state is in some doubt; see the notes after the results.", "values": {"mean_charges_e": {"Ti": 2.15, "P": 3.54, "N": -1.9}, "charges_of_unlike_sites_e": {"N1": -2.05, "N2": -1.87, "N3": -1.77}, "mean_basin_volumes_Å3": {"Ti": 7.3, "P": 3.7, "N": 12.7}}, "structure": {"cell": {"a": 2.851, "b": 5.626, "c": 6.397, "alpha": 100.5, "beta": 102.76, "gamma": 90.84}, "sites": [["Ti", "2i", 0.187, 0.3067, 0.3182], ["P", "2i", 0.4204, 0.2132, 0.8234], ["N", "2i", 0.0048, 0.7469, 0.0305], ["N", "2i", 0.3463, 0.4125, 0.6608], ["N", "2i", 0.3568, 0.9314, 0.6971]], "relaxed_in": "r²SCAN", "starting_structure": "a calculated one from the Alexandria database"}, "ground_state": {"method": "r²SCAN", "program": "our DFT code", "energy_above_hull_meV_per_atom": 109, "magnetic_order": "none"}, "notes_on_the_results": {"notes": ["The remaining notes are on the crystal's structure and ground state.", "The crystal lies 109 meV per atom above another structure of this formula, one from our own calculations in space group C2/c.", "At its size, the gap in r²SCAN is typically 20 to 40% too narrow, by our tests, and can be under half the real one."]}, "run_times": {"this_property": ["Our DFT code, r²SCAN single point with Bader charges (10 atoms, 390 k-points): 9 s on 16 vCPUs (Intel Xeon)."]}}